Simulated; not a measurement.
{"subject": "AlP with C on 3.12% of the Al sites (7.6×10²⁰ cm⁻³)", "series": ["Dopants on 3.12% of the Al sites of AlP (7.6×10²⁰ cm⁻³)", "C on Al in AlP"], "host": {"name": "AlP", "space_group": "F-43m", "conventional_vectors_ang": {"a": [5.478, 0.0, 0.0], "b": [0.0, 5.478, 0.0], "c": [0.0, 0.0, 5.478]}, "about": "Its lattice was relaxed beforehand in our DFT code, with r²SCAN.", "conduction_edge_at": "X", "valence_edge_at": "Γ"}, "cell": {"about": "One neutral dopant in a periodic cell with the undoped lattice, so the dopants form an ordered array, all of them substitutional, with no pairs, clusters or compensating defects. It doesn't show whether so much can be dissolved, or how much of it would be active in a real sample. In particular, one neutral dopant can't form a negative DX centre by taking another's electron.", "formula": "Al31P32C", "nearest_dopants_apart_ang": 11.0, "vectors_ang": [[10.957, 0.0, 0.0], [0.0, 10.957, 0.0], [0.0, 0.0, 10.957]]}, "structure": {"method": "r²SCAN in VASP 6.6.1 (our patched build), on a k-mesh of 3×3×3, through Γ, with our own optimiser. PBEsol first relaxed 6 starts with no symmetry in a cell of 64 atoms: the dopant on its site, with its neighbours moved out or in, with a bond broken in either of two ways, and shaken. r²SCAN then relaxed the lowest few there, each with the symmetry that it nearly had, and the best once more with no symmetry and a bond stretched. A form with less symmetry is taken only if it's lower by about 0.03 eV. In r²SCAN, a dopant whose valence differs from the replaced atom's began with a moment, and unless one is given lost it, or was lower without it. A hybrid's own relaxation, which wasn't run, might trap a carrier that this leaves free.", "site": "Al site, beside 4 P", "point_group": "-43m", "keeps_the_site's_symmetry": true, "dopant's_move_ang": 0.0, "bonds_ang": ["P 2.047", "P 2.047", "P 2.047", "P 2.047"], "the_replaced_atom's_bonds_ang": ["P 2.372", "P 2.372", "P 2.372", "P 2.372"], "atoms_near_the_dopant_ang": ["C 0.000 0.000 0.000", "P 1.182 1.182 1.182", "P 1.182 -1.182 -1.182", "P -1.182 1.182 -1.182", "P -1.182 -1.182 1.182", "Al -0.015 2.674 2.674", "Al 0.015 2.674 -2.673", "Al 0.015 -2.673 2.674", "Al -0.015 -2.673 -2.673", "Al 2.674 -0.015 2.674", "Al 2.674 0.015 -2.673", "Al 2.674 2.674 -0.015", "Al 2.674 -2.673 0.015", "Al -2.673 0.015 2.674", "Al -2.673 -0.015 -2.673", "Al -2.673 2.674 0.015", "Al -2.673 -2.673 -0.015"]}, "lattice_strain": {"method": "r²SCAN in VASP 6.6.1 (our patched build): the doped cell's stress, less the undoped cell's and corrected for the plane waves' cutoff and the forces left on its atoms, over the host's stiffness. This is the strain that would free the cell, to first order, averaged over the dopant's orientations. It includes the free carriers' own effect. The bands below are at the undoped lattice, and the gap's further change is the undoped host's under this strain, in r²SCAN.", "known_error": "Against measured lattices, for 17 dopants in Si, Ge, diamond, GaAs, GaSb and two oxides, the median error in the strain over the dopants' density was 0.25 Å³, or 9%, with every sign right, which passed our check. In those oxides, Nb's in SrTiO₃ was 1% too large, and Sn's in In₂O₃ 37% too small. It has no layered host.", "mean_linear_strain_percent": -0.581, "linear_strain_over_the_dopants'_density_ang3": -7.64, "gap's_further_change_eV": -0.031}, "bands": {"method": "Each method is a self-consistent run in VASP 6.6.1 (our patched build) on the structure above, with a Gaussian smearing of 0.08 eV and no spin–orbit coupling. Our own script unfolds its orbitals by projecting them on the host's Bloch states. A doped cell's band edge is where most of the weight of the host's edge state has gone, so the dopant's own states may lie in the gap beyond it. Where the dopant splits degenerate states, an edge or valley is the mean of those that fold onto one k-point of the cell. Changes are from the same cell with no dopant, and an edge's own shift is against the mean potential at the cores of the host's atoms beyond the dopant's neighbours. A share on an atom is that of the weight within all the atoms' spheres. Carriers count as free where over half of their orbital (or 35%, if that gives a whole number of them) lies on the host's few states nearest the edge, or nearly all on its nearest dozen, and the edge itself holds some. Two filled orbitals that share one such state evenly count as one. The plane waves reach 430 eV, with the PAW files Al_GW, C_GW and P_GW. Levels are from the doped cell's valence edge, and their ranges are over the k-points that were run. The dopant's own are the states with over a quarter of their weight on it, within the energies that were looked at.", "known_error": "Which of a dopant's carriers are bound, and its own levels, weren't checked against measurements, and one dopant in a cell can't be a mixture of charge states. Mo on 6.25% of In₂O₃'s In sites has no free electrons here in HSE06, though measured Mo-doped films have 2 to 5×10²⁰ cm⁻³. In our tests on F in ZnO and Al in Si, a cutoff of 620 eV with finer grids moved the meta-GGAs' change of gap, Fermi level and mass by at most 1%. For Al in 54 atoms of Si, a finer k-mesh moved HSE06's by 3%, 1% and under 1%. The array's shape matters. For 147 dopants in two shapes of cell, scaled to one concentration, r²SCAN's change of gap differed by a median of 0.012 eV (28% of it), and for one in ten by over 0.04 eV, or more than its own size.", "HSE06, a screened hybrid": {"k_mesh": "2×2×2, shifted off Γ", "spin": "It was started with a moment, and the array's moments are all parallel. An edge's level is the two spins' mean.", "outcome": "It gives no free carriers.", "moment_bohr_magnetons": {"cell": 1.0, "in_the_dopant's_sphere": 0.12, "in_its_neighbours'": 0.17}, "undoped_gap_eV": 2.285, "gap_change_eV": -0.026, "conduction_edge": {"shift_eV": 0.007, "weight_kept_percent": 95, "on_the_dopant_percent": 2.4, "minority_spin_over_majority_eV": 0.044}, "valence_edge": {"shift_eV": 0.033, "weight_kept_percent": 97, "on_the_dopant_percent": 0.5, "minority_spin_over_majority_eV": 0.013}, "gap_between_the_cell's_filled_and_empty_bands_at_the_k_points_run_eV": 0.179, "conduction_band_at_the_level_that_one_electron_for_each_dopant_would_reach": {"slope_over_the_undoped_band's": 0.84, "at_each_pair_of_k_points": [0.87, 0.83], "with_only_the_seven_nearest_put_down_to_the_array": 0.84, "with_the_array's_own_slowing": 0.69, "weight_kept_percent": 66, "on_the_dopant_percent": 8.2, "mostly_in_its_shell": "p", "on_the_replaced_atom_when_undoped_percent": 1.7}, "impurity_bands_in_the_gap": [{"spin": "majority", "range_at_its_few_k_points_eV": [1.42, 1.8], "on_the_dopant_percent": 23, "on_its_neighbours_percent": 39, "can_hold_electrons": 1}], "energies_looked_at_eV": [-1.1, 4.4], "notes": ["The cell's own gap is narrower than that between these edges, since other states lie between them.", "Its k-mesh is too coarse to give a wide band's mean level or filling, and may part one such band into several entries."]}, "r²SCAN, a meta-GGA": {"k_mesh": "6×6×6, shifted off Γ", "spin": "It was started with a moment, and the array's moments are all parallel. An edge's level is the two spins' mean.", "outcome": "It gives no free carriers to the host's bands. The Fermi level lies in a partly filled band of the dopant's own making.", "moment_bohr_magnetons": {"cell": 0.79, "in_the_dopant's_sphere": 0.11, "in_its_neighbours'": 0.14}, "undoped_gap_eV": 1.933, "gap_change_eV": -0.03, "conduction_edge": {"shift_eV": 0.003, "weight_kept_percent": 94, "on_the_dopant_percent": 2.9, "minority_spin_over_majority_eV": 0.024}, "valence_edge": {"shift_eV": 0.033, "weight_kept_percent": 97, "on_the_dopant_percent": 0.4, "minority_spin_over_majority_eV": 0.012}, "conduction_band_at_the_level_that_one_electron_for_each_dopant_would_reach": {"slope_over_the_undoped_band's": 0.82, "at_each_pair_of_k_points": [0.85, 0.81], "with_only_the_seven_nearest_put_down_to_the_array": 0.82, "with_the_array's_own_slowing": 0.68, "weight_kept_percent": 65, "on_the_dopant_percent": 9.0, "mostly_in_its_shell": "p", "on_the_replaced_atom_when_undoped_percent": 1.6}, "impurity_bands_in_the_gap": [{"spin": "majority", "mean_eV": 1.52, "range_eV": [1.22, 1.6], "filled_percent": 89, "on_the_dopant_percent": 23, "on_its_neighbours_percent": 40, "can_hold_electrons": 1}, {"spin": "minority", "mean_eV": 1.76, "range_eV": [1.47, 1.85], "filled_percent": 11, "on_the_dopant_percent": 22, "on_its_neighbours_percent": 38, "can_hold_electrons": 1}], "energies_looked_at_eV": [-1.2, 3.7]}, "TASK, a meta-GGA made for band gaps": {"k_mesh": "6×6×6, shifted off Γ", "spin": "It was started with a moment, and the array's moments are all parallel. An edge's level is the two spins' mean.", "outcome": "It gives no free carriers.", "moment_bohr_magnetons": {"cell": 0.94, "in_the_dopant's_sphere": 0.14, "in_its_neighbours'": 0.17}, "undoped_gap_eV": 2.492, "gap_change_eV": -0.046, "conduction_edge": {"shift_eV": 0.0, "weight_kept_percent": 93, "on_the_dopant_percent": 3.5, "minority_spin_over_majority_eV": 0.055}, "valence_edge": {"shift_eV": 0.046, "weight_kept_percent": 97, "on_the_dopant_percent": 0.4, "minority_spin_over_majority_eV": 0.018}, "gap_between_the_cell's_filled_and_empty_bands_at_the_k_points_run_eV": 0.022, "conduction_band_at_the_level_that_one_electron_for_each_dopant_would_reach": {"slope_over_the_undoped_band's": 0.8, "at_each_pair_of_k_points": [0.82, 0.79], "with_only_the_seven_nearest_put_down_to_the_array": 0.8, "with_the_array's_own_slowing": 0.67, "weight_kept_percent": 66, "on_the_dopant_percent": 10.0, "mostly_in_its_shell": "p", "on_the_replaced_atom_when_undoped_percent": 1.5}, "impurity_bands_in_the_gap": [{"spin": "majority", "mean_eV": 1.76, "range_eV": [1.5, 1.83], "filled_percent": 97, "on_the_dopant_percent": 25, "on_its_neighbours_percent": 43, "can_hold_electrons": 1}, {"spin": "minority", "mean_eV": 2.1, "range_eV": [1.86, 2.17], "filled_percent": 3, "on_the_dopant_percent": 24, "on_its_neighbours_percent": 42, "can_hold_electrons": 1}], "energies_looked_at_eV": [-1.1, 4.4], "notes": ["The cell's own gap is narrower than that between these edges, since other states lie between them."]}, "LAK, a meta-GGA made for gaps and bonding": {"k_mesh": "6×6×6, shifted off Γ", "spin": "It was started with a moment, and the array's moments are all parallel. An edge's level is the two spins' mean.", "outcome": "It gives no free carriers.", "moment_bohr_magnetons": {"cell": 0.95, "in_the_dopant's_sphere": 0.13, "in_its_neighbours'": 0.18}, "undoped_gap_eV": 2.399, "gap_change_eV": -0.04, "conduction_edge": {"shift_eV": -0.006, "weight_kept_percent": 92, "on_the_dopant_percent": 3.5, "minority_spin_over_majority_eV": 0.04}, "valence_edge": {"shift_eV": 0.034, "weight_kept_percent": 97, "on_the_dopant_percent": 0.4, "minority_spin_over_majority_eV": 0.016}, "gap_between_the_cell's_filled_and_empty_bands_at_the_k_points_run_eV": 0.022, "conduction_band_at_the_level_that_one_electron_for_each_dopant_would_reach": {"slope_over_the_undoped_band's": 0.79, "at_each_pair_of_k_points": [0.82, 0.77], "with_only_the_seven_nearest_put_down_to_the_array": 0.79, "with_the_array's_own_slowing": 0.63, "weight_kept_percent": 61, "on_the_dopant_percent": 9.9, "mostly_in_its_shell": "p", "on_the_replaced_atom_when_undoped_percent": 1.7}, "impurity_bands_in_the_gap": [{"spin": "majority", "mean_eV": 1.76, "range_eV": [1.49, 1.84], "filled_percent": 98, "on_the_dopant_percent": 23, "on_its_neighbours_percent": 42, "can_hold_electrons": 1}, {"spin": "minority", "mean_eV": 2.13, "range_eV": [1.86, 2.21], "filled_percent": 2, "on_the_dopant_percent": 22, "on_its_neighbours_percent": 39, "can_hold_electrons": 1}], "energies_looked_at_eV": [-1.1, 4.0], "notes": ["The cell's own gap is narrower than that between these edges, since other states lie between them."]}, "agreement": "The methods agree on the number of free carriers. At the undoped lattice the gap narrows in HSE06, r²SCAN, TASK and LAK."}, "run_times": ["PBEsol relaxation of a doped cell in VASP, 6 runs (64 atoms): 211 to 491 s each on 8 vCPUs (AMD EPYC, Intel Xeon).", "r²SCAN relaxation of a doped cell in VASP (64 atoms): 740 s on 16 vCPUs (Intel Xeon).", "r²SCAN relaxation of a doped cell in VASP (64 atoms): 2,322 s on 32 vCPUs (AMD EPYC).", "r²SCAN stress of the doped cell in VASP (64 atoms): 1,276 s on 32 vCPUs (AMD EPYC).", "r²SCAN stress of the undoped cell in VASP (64 atoms): 580 s on 32 vCPUs (AMD EPYC).", "r²SCAN bands of the doped cell in VASP (64 atoms): 697 s on 32 vCPUs (Intel Xeon).", "r²SCAN bands of the undoped cell in VASP (64 atoms): 429 s on 32 vCPUs (Intel Xeon).", "TASK bands of the doped cell in VASP (64 atoms): 969 s on 32 vCPUs (AMD EPYC).", "TASK bands of the undoped cell in VASP (64 atoms): 479 s on 32 vCPUs (AMD EPYC).", "LAK bands of the doped cell in VASP (64 atoms): 733 s on 32 vCPUs (Intel Xeon).", "LAK bands of the undoped cell in VASP (64 atoms): 406 s on 32 vCPUs (AMD EPYC).", "HSE06 bands of the doped cell in VASP (64 atoms): 2,173 s on 32 vCPUs (AMD EPYC).", "HSE06 bands of the undoped cell in VASP (64 atoms): 1,143 s on 32 vCPUs (Intel Xeon)."]}